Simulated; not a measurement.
{"formula": "PdAuBi4", "space_group": "I4/mcm", "property": "electric field gradients and quadrupole couplings", "method": {"name": "r²SCAN+rVV10", "program": "our DFT code", "known_error": "These runs use's own PAW data, which differ from the ground state's."}, "notes": ["Spin–orbit coupling is left out, which can move the gradients at and beside Au and Bi. In our tests it moved some heavy elements' by next to nothing, and Bi's in Bi₂Se₃ by over half."], "caution": "Some of these results are doubtful; see the notes after them.", "values": {"sites": {"Pd": {"Vzz_1e21_V_per_m2": -0.65, "asymmetry": 0.0, "isotope": "105Pd", "quadrupole_coupling_size_MHz": 10.4, "highest_NQR_line_MHz": 3.13}, "Au": {"Vzz_1e21_V_per_m2": -2.76, "asymmetry": 0.0, "isotope": "197Au", "quadrupole_coupling_size_MHz": 36.6, "highest_NQR_line_MHz": 18.3}, "Bi": {"Vzz_1e21_V_per_m2": 11.3, "asymmetry": 0.82, "Vzz_axis": "at right angles to c", "isotope": "209Bi", "quadrupole_coupling_size_MHz": 115, "highest_NQR_line_MHz": 18.1}}}, "structure": {"cell": {"a": 6.95, "c": 12.638}, "sites": [["Pd", "4a", 0, 0, 0.25], ["Au", "4c", 0, 0, 0], ["Bi", "16l", 0.1633, 0.6633, 0.1304]], "relaxed_in": "r²SCAN+rVV10", "starting_structure": "a calculated one from the Alexandria database"}, "ground_state": {"method": "r²SCAN+rVV10", "program": "our DFT code", "energy_above_hull_meV_per_atom": 82, "magnetic_order": "none"}, "notes_on_the_results": {"notes": ["The gradients are for atoms at rest. Vzz is the tensor's principal value of largest size. A coupling is the size of eQVzz/h, for the isotope's tabulated quadrupole moment Q (Stone, IAEA, INDC(NDS)-0833, 2021, and for Bi arXiv:2503.19488).", "By Löwdin's projections in our DFT code, Bi's p orbital along the axis of Vzz holds 1.05 electrons, and the two across it 1.03 each on average. These counts move charge from anions to cations, so they compare only between sites with like neighbours, and to about 0.03 electron. In our tests an imbalance of under 0.2 electron followed the gradient poorly.", "The gradient at Pd is what is left of large parts that cancel. In our repeats of gradients over 0.3 × 10²¹ V/m² that passed our other checks, our DFT code's and VASP's sizes differed by over a quarter at 3 of 36 sites of Pd.", "The gradient at Au is less sure than the known error says. Those of linear gold(I) were 11 to 38% too small, and those of square-planar gold(III) up to 1.9 mm/s off, most of all where the measured one is near zero.", "At Pd and Au, a coarser mesh of k-points may change the gradient by up to a quarter, or by 0.04 × 10²¹ V/m² where it is small.", "Where the asymmetry is near 1, Vzz's sign and axis say little.", "The remaining notes are on the crystal's structure and ground state.", "Another structure of this formula, one from Alexandria in space group P2_1/c, lies 64 meV per atom below the crystal."]}, "run_times": {"this_property": ["Our DFT code, r²SCAN+rVV10 single point with electric field gradients (12 atoms, 600 k-points): 37 s on 4 vCPUs (Intel Xeon).", "Our DFT code, r²SCAN+rVV10 single point with electric field gradients on a coarser k-mesh as a check (12 atoms, 288 k-points): 29 s on 4 vCPUs (Intel Xeon).", "Our DFT code, r²SCAN+rVV10 single point (12 atoms, 288 k-points): 72 s on 4 vCPUs (Intel Xeon).", "Together these used 9.2 vCPU-minutes."]}}